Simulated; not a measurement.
{"formula": "Rb2CrCl5", "space_group": "P4/mmm", "property": "effective masses", "method": {"name": "r²SCAN+U+rVV10 without spin–orbit coupling or phonons, as the bare bands' conductivity masses, averaged over each edge's carriers at 300 K", "program": "The DFT code and BoltzTraP2 26.3.1", "known_error": "We have no test on magnets, whose masses depend strongly on the functional and the U."}, "notes": ["A carrier's mass is the harmonic mean over directions.", "The distance to the next band is the least at one k-point, among the states within 0.1 eV of the edge.", "The moments are held in their order, which a real crystal may have lost at 300 K. Another order, even of nearly the same energy, can halve or double a heavy mass.", "Values are capped at 50 mₑ. A heavier mass is only rough, and the interpolation's noise can make it far too light.", "These masses can depend strongly on the U, and with the same U two codes differed by a quarter in one of our tests. Real carriers in such a crystal may hop as small polarons, which are left out.", "The remaining notes are on the crystal's structure and ground state.", "In our tests on five chlorides and bromides, the gap in r²SCAN with a U was up to 1.5 eV too narrow.", "r²SCAN+U+rVV10 can choose the wrong magnetic order, or give one to a crystal that really has none."], "values": {"electron_mass_mₑ": 0.95, "electron_masses_by_direction_mₑ": {"in the ab plane": "over 50", "along c": 0.32}, "electron_density_of_states_mass_mₑ": 4.6, "effective_density_of_conduction_states_at_300_K_per_cm3": 2.4e+20, "distance_to_the_next_conduction_band_of_its_spin_eV": 1.0, "hole_mass_mₑ": 1.7, "hole_masses_by_direction_mₑ": {"in the ab plane": 1.1, "along c": "over 50"}, "hole_density_of_states_mass_mₑ": 3.2, "effective_density_of_valence_states_at_300_K_per_cm3": 1.4e+20, "distance_to_the_next_valence_band_of_its_spin_eV": 0.16}, "structure": {"cell": {"a": 7.01, "c": 4.745}, "sites": [["Rb", "2e", 0, 0.5, 0.5], ["Cr", "1a", 0, 0, 0], ["Cl", "1b", 0, 0, 0.5], ["Cl", "4j", 0.2366, 0.2366, 0]], "relaxed_in": "r²SCAN+U+rVV10 (U = 1 eV on Cr)", "starting_structure": "a guess, made by putting other elements into a structure that a learned potential had relaxed, and scaling its cell"}, "ground_state": {"method": "r²SCAN+U+rVV10", "program": "dft", "energy_above_hull_meV_per_atom": 36, "magnetic_order": "antiferromagnetic"}, "notes_on_the_results": {"notes": ["Electrons: 92 mₑ in the ab plane and 0.32 along c, with a harmonic mean of 0.95. Their density-of-states mass, with all bands and valleys, is 4.55 mₑ. At the edge's own wavevector, the next band of its spin lies 1.13 eV higher. Among the states within 0.1 eV of the edge, that vertical distance falls to about 1.00 eV.", "Holes: 1.15 mₑ in the ab plane and 83 along c, with a harmonic mean of 1.71. Their density-of-states mass, with all bands and valleys, is 3.17 mₑ. At the edge's own wavevector, the next band of its spin lies 0.28 eV lower. Among the states within 0.1 eV of the edge, that vertical distance falls to about 0.16 eV.", "The magnetic cell is twice as large as the crystal's primitive cell. That folds the bands, so the next band can be the same one, brought from another wavevector."]}, "run_times": {"this_property": ["r²SCAN+U+rVV10 single point with band energies, 5 runs (16 atoms, 96 k-points, spin-polarised): from 13 s (bands at 18 k-points) to 83 s (bands at 320 k-points) on 16 vCPUs, summing to 5.0 min.", "BoltzTraP2, band interpolation and Boltzmann transport (16 atoms, 16 bands, 346 irreducible k-points): 6 s on 4 vCPUs (AMD EPYC).", "Together these used 81 vCPU-minutes."]}}